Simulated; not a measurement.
{"material": "amorphous B₆₄Si₁₉Al₁₇ oxynitride with 50% N", "nominal_atomic_percent": {"Al": 7.47, "B": 28.12, "N": 28.03, "O": 28.03, "Si": 8.35}, "how_its_cells_were_made": "The learned potential PET-MAD-S 1.6 cooled 6 melts of about 99 atoms (starting temperature 3200 to 4200 K) at 88 to 120 K/ps, with its pressure corrected to DFT's, to 45% of their starting temperature, and then to 300 K in a few ps. VASP, in r²SCAN+rVV10 without spin, then relaxed each glass's atoms and volume at 0 K. Springs kept the hot anions from pairing. So fast a quench leaves more disorder than a real glass has, and the composition may really crystallise or unmix.", "caution": "Some of these results are doubtful; see the notes after them.", "cell": "Number 3 of 6. One cell's values scatter about the glass's.", "atoms_in_the_cell": {"Al": 7, "B": 27, "N": 28, "O": 27, "Si": 9}, "structure": {"method": "A learned potential's quench, last relaxed in r²SCAN+rVV10 by our DFT code.", "cubic_cell_side_angstrom": 10.379, "positions_angstrom": {"Al": [[5.22, 6.53, 5.17], [0.9, 2.52, 8.51], [4.24, 1.5, 0.9], [9.73, 4.76, 9.29], [6.75, 7.56, 9.56], [0.44, 8.84, 1.69], [0.78, 8.94, 6.85]], "B": [[3.63, 0.36, 3.51], [1.1, 2.98, 4.91], [7.41, 5.95, 7.27], [7.2, 9.09, 1.7], [8.76, 9.4, 0.18], [2.35, 5.12, 2.6], [0.91, 4.78, 6.72], [7.64, 0.36, 3.5], [5.87, 2.98, 0.2], [6.49, 8.48, 3.95], [2.6, 8.78, 4.67], [7.33, 5.04, 0.2], [9.06, 1.46, 8.18], [0.43, 0.07, 9.63], [0.68, 5.36, 4.29], [2.42, 6.73, 6.24], [4.66, 4.59, 3.59], [8.0, 2.23, 6.23], [3.19, 2.82, 2.53], [0.83, 6.1, 0.69], [2.12, 0.74, 5.54], [4.58, 9.55, 9.22], [1.01, 6.76, 8.44], [9.46, 1.91, 4.32], [2.62, 9.83, 0.26], [8.47, 8.15, 6.95], [10.13, 7.05, 3.05]], "N": [[10.02, 8.44, 3.34], [5.4, 3.59, 4.44], [2.71, 2.5, 1.22], [2.69, 10.24, 4.52], [9.09, 0.58, 3.97], [8.21, 5.06, 8.05], [7.57, 8.84, 0.28], [3.39, 4.18, 2.99], [6.52, 6.21, 0.52], [1.86, 10.31, 9.58], [0.9, 4.35, 5.32], [1.42, 6.06, 7.13], [6.61, 8.1, 2.56], [1.7, 0.11, 6.74], [2.65, 2.15, 8.24], [7.63, 7.46, 7.73], [5.74, 2.49, 1.53], [6.37, 5.59, 6.31], [6.91, 2.88, 6.87], [0.59, 6.11, 9.65], [1.76, 5.17, 1.29], [10.26, 0.93, 8.67], [6.6, 3.93, 9.86], [10.04, 9.74, 0.27], [2.2, 9.14, 1.41], [9.42, 8.74, 6.15], [3.93, 1.71, 3.17], [5.29, 5.84, 3.37]], "O": [[7.51, 9.37, 4.37], [3.24, 4.31, 9.55], [0.3, 3.95, 7.65], [3.01, 7.96, 3.69], [4.4, 9.84, 2.77], [4.3, 7.44, 1.42], [3.61, 6.31, 5.89], [0.97, 8.11, 8.33], [8.67, 4.93, 0.34], [8.58, 2.55, 8.89], [8.61, 2.68, 5.09], [5.63, 8.17, 4.89], [4.9, 2.28, 9.68], [9.89, 5.99, 3.91], [5.31, 8.47, 9.24], [0.67, 3.4, 10.03], [4.07, 10.15, 0.14], [0.15, 6.98, 1.63], [1.99, 8.07, 5.76], [2.03, 2.13, 5.43], [7.55, 10.32, 2.14], [4.09, 10.15, 8.11], [6.63, 1.24, 3.91], [4.59, 3.78, 7.25], [1.76, 5.85, 3.6], [0.29, 2.43, 3.92], [8.62, 1.18, 6.92]], "Si": [[2.12, 3.82, 0.29], [7.42, 3.6, 8.37], [9.18, 9.35, 4.52], [2.61, 0.49, 8.11], [3.91, 3.19, 8.58], [5.81, 3.95, 6.11], [5.61, 2.3, 3.27], [5.71, 6.71, 1.95], [3.53, 8.54, 2.27]]}}, "density": {"method": "The volume that VASP's r²SCAN+rVV10 gave after the learned potential's quench.", "known_error": "It was 4% from the measured density (root mean square) in 45 oxide glasses and dense films.", "g_per_cm3": 2.31}, "thermal_conductivity": {"method": "Calculated by the harmonic theory of Allen and Feldman, in r²SCAN+rVV10 without spin, by our plane-wave PAW DFT code. That relaxed the cell's atoms again at its volume, to 0.003 eV/Å, and found its force constants by perturbation theory, at 500 eV and Γ. They were interpolated to 4×4×4 wavevectors, with the long-ranged forces of the Born charges. A mode's diffusivity sums its couplings to the others by the heat flux, and we gave that sum's delta function a Gaussian's standard deviation of 2.1 meV, which is four spacings of the lower half of the modes. The modes have Bose–Einstein statistics, and the structure is frozen at every temperature. Anharmonicity, the long free paths of sound waves, any electrons' heat and a film's interfaces are left out.", "known_error": "It usually reads low, and it failed its check on films. For about 55 bulk oxide glasses at room temperature, it gave a median 0.8 of the measured value, and 0.65 to 1.1 for eight in ten. About a quarter of those were measured as diffusivities, which we multiplied by our own heat capacities. For 19 oxide and nitride films the median was 0.8 too, but that range was 0.5 to 1.6, and it predicted the changes between one laboratory's films no better than assuming none. In–Zn and In–Ga–Zn oxides read 0.45 to 0.75, and no oxide of Hf or Zr could be checked. Other temperatures are nearly unchecked, and the cold values can be much lower still, as Si₃N₄'s was at 100 K.", "at_300_k_w_per_m_k": 0.95, "along_x_y_and_z_at_300_k_w_per_m_k": [0.812, 1.04, 1.0], "by_temperature_w_per_m_k": {"100 K": 0.375, "150 K": 0.574, "200 K": 0.73, "250 K": 0.853, "300 K": 0.95, "400 K": 1.09, "500 K": 1.19, "600 K": 1.25}}, "dielectric_response": {"method": "Perturbation theory in r²SCAN+rVV10 by our DFT code, on a shifted 2×2×2 mesh, with the ions' part from the harmonic modes at Γ. One soft mode can dominate that part in a cell.", "known_error": "These weren't themselves checked against measurements. In 356 oxide cells both constants were a median 2% above those of a method in VASP, whose static constant erred by about 25% against measured oxides. That one was 1.6 to 1.8 times too high for five of nine films with much La or Zr, and only 0.4 to 0.6 of the four highest measured constants, those of Nb₂O₅, SrTa₂O₆, LaLuO₃ and a bismuth borate.", "electronic_dielectric_constant": 2.98, "static_dielectric_constant": 5.63, "mean_born_charges_e": {"Al": 2.77, "B": 2.13, "N": -2.1, "O": -1.76, "Si": 3.25}}, "notes_on_the_results": {"caution": ["In this cell, as last relaxed in r²SCAN+rVV10 by our DFT code, boron has only two neighbours within 2 Å at 2 of 27 sites. The learned potential's fast quench often leaves such atoms, which a real glass needn't have. In r²SCAN+rVV10, cells with them typically have a harmonic mode at 1,800 to 2,100 cm⁻¹, which cells without them lack."]}, "run_times": ["r²SCAN+rVV10 relaxation, perturbation theory with a field and Allen–Feldman sums in our DFT code (98 atoms): 360 s on 16 vCPUs (AMD EPYC)."]}